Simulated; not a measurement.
{"material": "amorphous As₃₁Ge₁₃Se₅₆", "nominal_atomic_percent": {"As": 31.0, "Ge": 13.0, "Se": 56.0}, "how_its_cells_were_made": "A learned potential (a NEP) cooled 6 melts of about 100 atoms (starting temperature 1200 K) at 0.7 K/ps, under 0.3 GPa, and another, PET-MAD, annealed them. VASP, in r²SCAN+rVV10 without spin, then relaxed each glass's atoms and volume at 0 K. The melts were cooled under a load, which was chosen to bring six trial glasses near their measured densities. So fast a quench leaves more disorder than a real glass has, and the composition may really crystallise or unmix.", "cell": "Number 4 of 6. One cell's values scatter about the glass's.", "atoms_in_the_cell": {"As": 32, "Ge": 13, "Se": 57}, "structure": {"method": "A learned potential's quench, last relaxed in r²SCAN+rVV10 by our DFT code.", "cubic_cell_side_angstrom": 14.395, "positions_angstrom": {"As": [[12.99, 1.38, 13.88], [7.3, 10.5, 10.25], [0.98, 4.32, 4.64], [8.44, 5.91, 13.71], [6.18, 8.14, 1.23], [0.34, 7.77, 10.13], [10.4, 3.4, 4.65], [5.54, 0.38, 1.3], [12.93, 7.33, 1.07], [4.84, 4.46, 9.22], [7.78, 10.69, 4.79], [9.26, 1.24, 10.13], [2.32, 14.15, 3.06], [10.32, 11.32, 3.03], [3.17, 14.17, 0.69], [3.81, 12.2, 6.16], [0.93, 10.98, 4.86], [3.27, 6.34, 3.73], [0.81, 7.59, 5.53], [12.53, 5.33, 6.44], [0.37, 10.79, 11.02], [0.94, 13.12, 12.11], [10.65, 1.33, 3.26], [14.25, 7.89, 12.49], [10.14, 6.4, 9.06], [5.47, 13.18, 4.44], [12.17, 5.66, 13.72], [3.84, 7.78, 0.35], [13.18, 13.14, 3.93], [5.53, 5.5, 11.4], [5.16, 2.62, 2.28], [6.22, 5.69, 1.72]], "Ge": [[11.06, 13.12, 11.75], [6.88, 2.52, 7.74], [4.89, 11.8, 13.32], [7.59, 14.11, 12.78], [10.9, 8.32, 2.06], [0.22, 2.12, 11.26], [11.15, 10.29, 9.53], [3.01, 2.12, 3.38], [4.03, 11.44, 10.36], [8.05, 8.63, 7.63], [10.94, 4.91, 2.76], [6.87, 2.12, 3.98], [2.14, 5.25, 11.45]], "Se": [[2.71, 7.19, 10.23], [2.68, 8.34, 2.39], [5.52, 2.16, 9.63], [6.27, 1.47, 13.65], [0.03, 0.46, 2.74], [1.33, 3.49, 2.37], [11.59, 4.55, 8.52], [0.3, 5.99, 7.25], [7.51, 13.95, 10.44], [6.39, 9.1, 6.04], [13.07, 5.96, 3.01], [0.73, 0.09, 10.15], [8.08, 4.05, 4.6], [2.73, 2.94, 5.59], [11.42, 14.36, 5.09], [5.63, 5.98, 4.04], [3.54, 11.77, 0.87], [7.16, 7.93, 13.42], [11.94, 8.04, 9.42], [9.88, 0.02, 13.39], [3.89, 3.77, 12.08], [7.21, 8.08, 9.77], [7.16, 12.1, 13.92], [12.3, 2.4, 11.83], [11.04, 3.92, 0.57], [1.48, 13.0, 6.06], [3.17, 7.28, 5.94], [2.08, 10.93, 9.26], [0.2, 9.56, 6.73], [9.62, 10.06, 1.09], [10.36, 7.0, 12.78], [9.02, 10.81, 8.31], [11.6, 9.5, 4.02], [4.82, 9.83, 11.96], [8.99, 1.47, 7.74], [12.09, 12.52, 1.91], [6.11, 11.18, 3.16], [3.3, 10.51, 4.56], [13.09, 13.26, 13.11], [5.71, 1.4, 5.95], [0.89, 2.02, 13.55], [10.59, 10.79, 11.83], [6.69, 4.86, 7.65], [9.6, 7.1, 6.8], [8.4, 0.65, 2.85], [0.89, 3.9, 9.91], [13.29, 3.22, 5.47], [5.69, 11.41, 8.7], [12.75, 11.66, 8.69], [11.03, 14.02, 9.57], [7.66, 4.56, 11.78], [9.33, 6.66, 2.75], [4.08, 13.4, 11.75], [4.04, 5.4, 0.75], [7.38, 12.82, 5.85], [1.13, 6.06, 13.45], [1.21, 9.86, 13.1]]}}, "density": {"method": "The volume that VASP's r²SCAN+rVV10 gave after the learned potential's quench.", "known_error": "It was about 4% under the measured density in 32 chalcogenide glasses and films.", "g_per_cm3": 4.37}, "thermal_conductivity": {"method": "Calculated by the harmonic theory of Allen and Feldman, in r²SCAN+rVV10 without spin, by our plane-wave PAW DFT code. That relaxed the cell's atoms again at its volume, to 0.003 eV/Å, and found its force constants by perturbation theory, at 300 eV and Γ. They were interpolated to 4×4×4 wavevectors, with the long-ranged forces of the Born charges. A mode's diffusivity sums its couplings to the others by the heat flux, and we gave that sum's delta function a Gaussian's standard deviation of 0.4 meV, which is four spacings of the lower half of the modes. The modes have Bose–Einstein statistics, and the structure is frozen at every temperature. Anharmonicity, the long free paths of sound waves, any electrons' heat and a film's interfaces are left out.", "known_error": "It usually reads low, and it failed its check on changes. For about 35 chalcogenide glasses and films at room temperature, it gave a median of about 0.75 of the measured value, and 0.6 to 1.15 for eight in ten. Most bulk selenides read about 0.7, as did Ge₂Sb₂Te₅, the best-measured film, while one laboratory's films and two Te-rich glasses mostly read high. It followed the changes among bulk Ge–Ga–Se glasses, but among like tellurides it did worse than assuming none. Other temperatures are unchecked, and many such glasses soften or crystallise below 600 K.", "at_300_k_w_per_m_k": 0.155, "along_x_y_and_z_at_300_k_w_per_m_k": [0.198, 0.154, 0.113], "by_temperature_w_per_m_k": {"100 K": 0.139, "150 K": 0.148, "200 K": 0.152, "250 K": 0.154, "300 K": 0.155, "400 K": 0.156, "500 K": 0.157, "600 K": 0.157}}, "dielectric_response": {"method": "Perturbation theory in r²SCAN+rVV10 by our DFT code, on one shifted k-point, with the ions' part from the harmonic modes at Γ. One soft mode can dominate that part in a cell.", "known_error": "These weren't checked against measurements, and defect levels in a quenched cell's gap can inflate them. In 99 chalcogenide cells the electronic constant was a median 6% above that of a method in VASP, and the static one 9%. In this cell, the program warned that the k-points may be too few for this response.", "electronic_dielectric_constant": 8.23, "static_dielectric_constant": 12.2, "mean_born_charges_e": {"As": 1.21, "Ge": 2.45, "Se": -1.24}}, "run_times": ["r²SCAN+rVV10 relaxation, perturbation theory with a field and Allen–Feldman sums in our DFT code (102 atoms): 1,231 s on 16 vCPUs (AMD EPYC)."]}